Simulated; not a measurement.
{"formula": "LiGaH3", "space_group": "P2_1/c", "property": "band gap", "method": {"name": "HSE06, without phonons or spin–orbit coupling, but for the values that name the coupling", "program": "dft", "known_error": "In our tests on 150 semiconductors to which it gave 1 to 4 eV, HSE06 missed the measured gap by 0.3 eV on average, and was up to about 1 eV too narrow in ionic ones."}, "notes": ["HSE06's band edges were sought on its k-mesh, at points where the ground state's bands lie at or near their edges, and where its own levels pointed to a narrower gap. So a place that symmetry doesn't fix is usually taken from those bands, and is only rough.", "Coordinates of k are in the reciprocal axes of the conventional cell."], "structure": {"cell": {"a": 5.75, "b": 4.677, "c": 9.037, "beta": 105.1}, "sites": [["Li", "4e", 0.1566, 0.0696, 0.1733], ["Ga", "4e", 0.3316, 0.6228, 0.4163], ["H", "4e", 0.1315, 0.7293, 0.5009], ["H", "4e", 0.1536, 0.0688, 0.7838], ["H", "4e", 0.3996, 0.6092, 0.8281]], "relaxed_in": "r²SCAN", "starting_structure": "a calculated one from the Alexandria database"}, "values": {"band_gap_eV": 3.96, "gap_type": "indirect", "valence_top_at": "zone-boundary point k = (0.5, 0, 0)", "conduction_bottom_at": "near k = (0, 0.43, 0)", "least_direct_gap_eV": 4.65, "least_direct_gap_at": "near k = (0, 0.43, 0)", "band_gap_with_spin_orbit_eV": 3.96}, "ground_state": {"method": "r²SCAN", "program": "dft", "energy_above_hull_meV_per_atom": 20, "band_gap_eV": 3.53, "magnetic_order": "none"}, "notes_on_the_results": {"notes": ["Spin–orbit coupling doesn't change the gap in r²SCAN on this structure, and so is taken not to change HSE06's."]}, "run_times": {"this_property": ["HSE06 single point with band energies (20 atoms, 24 k-points, bands at 8 k-points): 12 s on 16 vCPUs (Intel Xeon).", "r²SCAN+SOC single point with band energies (20 atoms, 40 k-points, with a search for the band edges over many further k-points): 9 s on 16 vCPUs (Intel Xeon).", "Together these used 5.6 vCPU-minutes.", "Of these, the runs added for a study of the band edges with spin–orbit coupling (methods run: r²SCAN+SOC) used 2.4 vCPU-minutes.", "A calculation may also rest on runs that weren't added for it."]}}